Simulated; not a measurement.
{"step": "CH3CH2OH* → CH3CH2O* + H*", "covered_by": "acac*, 3 in the cell, or 1.9 a nm²", "abbreviations": {"acac": "acetylacetonate, C5H7O2"}, "face": "Rh(111)", "about": "Part of a network of reactions for the thermal atomic layer deposition of Rh on itself. The slab was cut from the crystal at rev-vdW-DF2's lattice (a = 3.811 Å), and is 6.6 Å thick, with its lowest 50% of atoms held. In rev-vdW-DF2's tests of this slab with Cl, CO and an adatom, a finer k-mesh than the energies' moved an energy of adsorption by up to 0.01 eV (0.6%), a wider cell (where the site was the same) by 0.04 eV (2.1%), and more held layers by 0.06 eV (3.0%), where the percentages are of those energies' mean size. The clean slab has no moment in rev-vdW-DF2, but r²SCAN+rVV10 has a magnetic state that is 3 meV an atom lower, which isn't used.", "method": "Plane-wave PAW DFT in our DFT code. rev-vdW-DF2 made the structures and vibrations, from starts that learned potentials proposed, and r²SCAN+rVV10, optB88-vdW and RPBE are single points on those structures. optB88-vdW is close kin to rev-vdW-DF2, so their agreement shows little. RPBE has no dispersion, so it binds large fragments too weakly, to the slab and to each other. A star marks what is adsorbed. Energies are electronic, with no zero-point energy unless they say so. PET-MAD ran with D3 dispersion. The slab is Rh100, with its lowest 50 atoms held, in a cell of 1.57 nm² by 25 Å, with a dipole correction. Its k-mesh is 2×2 shifted for structures and 3×3 for energies, which are extrapolated from a Gaussian smearing of 0.2 eV. Each energy had a search for lower electronic states. rev-vdW-DF2's also tested for a magnet, and the other methods have spin only where it found one. In a bond or a structure the slab's atoms are marked (s) and the layer's (l), and z is from the slab's highest atom under the layer alone. Atoms count as bonded within 1.22 times the sum of their covalent radii plus 0.1 Å, and hollows of different stacking aren't told apart. Wavenumbers are with the slab held still, so by the reduced mass the stretch of a bond to one of its atoms is too low, by up to about half where that atom is much the lighter. The layer is held still too, so the stretch of a heavy atom's bond to one of its light atoms can be several times too low. The layer's copies are spectators, and whatever the equation names is added to them. Every structure has that same count, which stay whole on the slab but are arranged anew, and its energy is taken against the layer alone, as its own search arranged it, which needn't be the lowest way. What is added can squeeze the spectators into the rest of a small cell, which can cost more than on a wide face at this coverage. Only a metal atom that is added, bare or in a complex, may bond to spectators, and not if one of its ligands is their like. Any other bond to one counts as another species, and so as another step. Whether such a layer would form, or last at a process's temperature, isn't tested here. Each reactant and product is at its lowest found, in a cell of its own with the whole layer.", "the_layer_alone_in_rev-vdW-DF2": {"copies_by_their_bonds": {"C to 1 Rh (×3); O to 1 Rh; O to 2 Rh": 3}}, "search": "The learned potential PET-MAD began 18 scans and 40 guesses with the bonds half made, tried tops in 64 further arrangements of the spectators, and refined the lowest. DFT tried 3 of its lowest paths, and a lower one may exist. Moves between sites, of the spectators too, are taken to be faster than the step.", "known_errors": ["Against 15 barriers of small molecules on Ru, Rh, Ir and NiAl, derived from measurements (three are those of functionals that match molecular beams, one of them RPBE), the mean absolute error was 0.41 eV (46% of the mean size) in rev-vdW-DF2, 0.50 (55%) in r²SCAN+rVV10, 0.35 (39%) in optB88-vdW and 0.16 (18%) in RPBE. On average rev-vdW-DF2 put the 7 from the gas 0.56 eV (77%) too low, the 5 splittings on the surface 0.29 eV (31%) too low and the 3 recombinations 0.28 eV (22%) too high. In rev-vdW-DF2, 29 differences between them of over 0.2 eV (0.87 on average) were 58% off, and 86% had the right sign. So rev-vdW-DF2 missed our pass mark (0.2 eV and 25%, with differences under 50% off and 85% right in sign). RPBE met it. Trends between faces are barely tested. No measured case had a halogen, a precursor or a large ligand, or was on Mo or a silicide.", "That check is of clean faces. Among spectators only two values were checked, water's binding among O on Ru and CO's barrier to burning among O on Rh (with 0.44 of a layer, against the measured 0.5), and the mean absolute error was 0.18 eV (20% of the mean size) in rev-vdW-DF2, 0.33 (37%) in r²SCAN+rVV10, 0.18 (21%) in optB88-vdW and 0.27 (30%) in RPBE. These are too few for a pass.", "A lower arrangement may exist. A fragment that is no step's reactant has seldom had such a start.", "Of 161 random states and tops on covered faces, a search twice as long from another seed found one lower by over 0.1 eV for 29 (18%), by 1.12 eV at most, and only a higher one for 25. It found one for 1 of the 2 that had none.", "In 14 random cases with no spin in the narrower cells, VASP's r²SCAN+rVV10 gave the saddles' heights over their two ends within 0.008 eV of this program's on average (1.0% of their mean size), and 0.04 eV at worst."], "outcome": "The top is a saddle that was converged on DFT's forces, with a negative curvature along its mode. DFT relaxations from its two sides gave the structures before and after it. Those could stop at 0.05 eV/Å, so either may be a shelf and no true minimum.", "top_above_the_reactants_eV": {"covered": {"rev-vdW-DF2": 1.0, "r²SCAN+rVV10": 1.05, "optB88-vdW": 1.03, "RPBE": 1.23, "range": "0.23 eV, 21% of their mean size (0.05 eV without RPBE)"}, "clean": {"rev-vdW-DF2": 0.8, "r²SCAN+rVV10": 0.84, "optB88-vdW": 0.85, "RPBE": 0.95}}, "top_above_the_free_molecule_eV": {"covered": {"rev-vdW-DF2": 0.08, "r²SCAN+rVV10": -0.07, "optB88-vdW": 0.02, "RPBE": 1.38, "range": "1.45 eV, 374% of their mean size (0.15 eV without RPBE)", "signs": "differ"}, "clean": {"rev-vdW-DF2": 0.05, "r²SCAN+rVV10": -0.1, "optB88-vdW": 0.04, "RPBE": 1.0}}, "top_above_the_products_eV": {"covered": {"rev-vdW-DF2": 0.85, "r²SCAN+rVV10": 0.99, "optB88-vdW": 0.85, "RPBE": 0.81, "range": "0.18 eV, 21% of their mean size (0.14 eV without RPBE)"}, "clean": {"rev-vdW-DF2": 1.04, "r²SCAN+rVV10": 1.19, "optB88-vdW": 1.04, "RPBE": 0.97}}, "reaction_energy_eV": {"covered": {"rev-vdW-DF2": 0.15, "r²SCAN+rVV10": 0.06, "optB88-vdW": 0.19, "RPBE": 0.42, "range": "0.36 eV, 176% of their mean size (0.13 eV without RPBE)", "signs": "agree"}, "clean": {"rev-vdW-DF2": -0.24, "r²SCAN+rVV10": -0.34, "optB88-vdW": -0.19, "RPBE": -0.02}}, "rise_of_the_top_from_the_clean_face_eV": {"rev-vdW-DF2": 0.03, "r²SCAN+rVV10": 0.04, "optB88-vdW": -0.01, "RPBE": 0.37, "range": "0.38 eV, 338% of their mean size (0.05 eV without RPBE)", "signs": "too near zero to tell"}, "rates": {"about": "By transition-state theory, at kT/h over the highest in free energy of the top and the two sides, with no tunnelling, diffusion or count of equivalent paths. Where two fragments meet, a constant is per site, and is to be multiplied by both coverages. The adsorbate's atoms vibrate harmonically on a rigid slab, with imaginary modes and those under 50 cm⁻¹ raised to that, which understates the entropy of what is loosely bound. They leave out the layer's own vibrations and the entropy of its arrangements.", "°C": [200, 300, 400], "forward": {"rev-vdW-DF2_zero_point_change_to_the_top_eV": -0.27, "rev-vdW-DF2_prefactor_over_the_top_at_300_°C_per_s": "3.8e+12", "log10_rate_constant_per_s": {"rev-vdW-DF2": [4.7, 6.2, 7.2], "r²SCAN+rVV10": [4.2, 5.7, 6.8], "optB88-vdW": [4.3, 5.8, 6.9], "RPBE": [2.3, 4.1, 5.5], "range": [2.4, 2.1, 1.7], "range_without_RPBE": [0.5, 0.5, 0.4]}}, "backward": {"rev-vdW-DF2_zero_point_change_to_the_top_eV": -0.11, "rev-vdW-DF2_prefactor_over_the_top_at_300_°C_per_s": "6.6e+12", "log10_rate_constant_per_s": {"rev-vdW-DF2": [4.9, 6.3, 7.3], "r²SCAN+rVV10": [3.4, 5.1, 6.3], "optB88-vdW": [4.9, 6.3, 7.3], "RPBE": [5.3, 6.6, 7.6], "range": [1.9, 1.5, 1.3], "range_without_RPBE": [1.5, 1.2, 1.0]}}, "from_the_gas": {"about": "Of an ideal gas that is trapped at every collision, and then either leaves or takes this step, on 15 sites a nm². It assumes a free way to where the path begins, which may be a ready hole in the layer, so the real chance may be orders of magnitude lower.", "collisions_per_site_and_s_at_10_Pa": [12000.0, 11000.0, 10000.0], "log10_chance_per_collision_if_the_way_in_is_free": {"rev-vdW-DF2": [-3.4, -3.4, -3.5], "r²SCAN+rVV10": [-1.8, -2.1, -2.3], "optB88-vdW": [-2.7, -2.9, -3.0], "RPBE": [-17.2, -14.8, -13.1], "range": [15.4, 12.7, 10.8], "range_without_RPBE": [1.6, 1.3, 1.2]}}}, "in_rev-vdW-DF2": {"apart": {"CH3CH2OH*": "O to 1 Rh", "CH3CH2O*": "O to 3 Rh", "H*": "H to 3 Rh"}, "along_the_path": {"before": {"eV_against_the_top_on_the_structures_mesh": -0.7, "parting_O8–H9_Å": 0.98, "bonded": "O to 1 Rh"}, "top": {"eV_against_the_top_on_the_structures_mesh": 0.0, "parting_O8–H9_Å": 1.53, "bonded": "O to 1 Rh; H to 1 Rh"}, "after": {"eV_against_the_top_on_the_structures_mesh": -0.57, "parting_O8–H9_Å": 3.32, "bonded": "O to 1 Rh; H to 3 Rh"}}, "at_the_top": {"bonds_to_the_slab_Å": {"O8–Rh(s)": [2.1], "H9–Rh(s)": [1.7]}, "own_bonds_Å": {"C1–H2": 1.11, "C1–H3": 1.1, "C1–H4": 1.1, "C1–C5": 1.51, "C5–H6": 1.11, "C5–H7": 1.13, "C5–O8": 1.41}, "bader_charge_e": -0.27, "bader_charges_e": {"C1": 0.02, "H2": -0.0, "H3": 0.02, "H4": 0.0, "C5": 0.51, "H6": 0.0, "H7": -0.02, "O8": -0.93, "H9": 0.13}, "work_function_eV": {"the_layer_alone": 4.37, "with_it": 4.33}, "wavenumbers_cm-1": "537i 74 92 129 173 224 321 371 425 559 752 853 952 1042 1068 1093 1224 1305 1338 1381 1395 1418 2553 2825 2871 2970 3018", "to_the_nearest_spectators_Å": ["H7–H(l) 2.30", "H9–H(l) 2.54", "O8–H(l) 2.75"], "structure_Å": "C1 0.00 0.00 3.05; H2 0.14 0.65 2.16; H3 -0.94 0.32 3.53; H4 0.84 0.17 3.73; C5 -0.07 -1.46 2.64; H6 -0.23 -2.11 3.52; H7 -0.98 -1.61 1.98; O8 1.09 -1.90 1.97; H9 0.69 -3.14 1.15; Rh(s) 1.24 -1.52 -0.09; Rh(s) -0.12 -3.88 -0.15; H(l) -3.06 -1.50 2.94; H(l) -0.24 -5.02 2.58; H(l) 2.52 -4.16 2.62"}}, "notes": ["Some of the clean face's values are from a cell of another width.", "In RPBE the reactant lies above the free molecule at this structure, so barriers and rates from that state mean little there."], "doubts": ["The barrier to getting through the layer from the gas has no estimate here, and may be what limits this step."], "run_times": ["a search for a fragment's layers with the learned potential PET-MAD (226 atoms): 5,466 s on 16 vCPUs (AMD EPYC).", "anneals by molecular dynamics, and relaxations with a learned potential, and not DFT (142 atoms): 129 s on one shared H100.", "relaxations with a learned potential, and not DFT (142 atoms): 2 s on one shared H100.", "rev-vdW-DF2 relaxation of a slab in our DFT code, 4 runs (142 atoms): 173 to 250 s each on 16 vCPUs (AMD EPYC).", "a run of our DFT code that needed more memory (142 atoms): 953 s on 16 vCPUs (AMD EPYC).", "rev-vdW-DF2 single point on a slab in our DFT code, with a search for lower electronic states (142 atoms): 484 s on 32 vCPUs (AMD EPYC).", "a search for a fragment's poses with the learned potential PET-MAD (109 atoms): 846 s on 16 vCPUs (AMD EPYC).", "a search for a step's saddles with the learned potential PET-MAD, 2 runs (109 to 151 atoms): 1,292 to 1,845 s each on 16 vCPUs (AMD EPYC).", "a search for a fragment's poses among spectators with the learned potential PET-MAD (151 atoms): 757 s on 16 vCPUs (Intel Xeon).", "rev-vdW-DF2 search for a saddle and its ends in our DFT code, with the learned potential PET-MAD choosing the steps (151 atoms): 1,723 s on 16 vCPUs (AMD EPYC).", "rev-vdW-DF2 single point on a slab in our DFT code, with a search for lower electronic states, 3 runs (142 to 151 atoms): 87 to 1,263 s each on 16 vCPUs (AMD EPYC, Intel Xeon).", "r²SCAN+rVV10 single point on a slab in our DFT code, with a search for lower electronic states, 2 runs (142 to 151 atoms): 516 to 593 s each on 16 vCPUs (AMD EPYC).", "optB88-vdW single point on a slab in our DFT code, with a search for lower electronic states, 2 runs (142 to 151 atoms): 153 to 611 s each on 16 vCPUs (AMD EPYC, Intel Xeon).", "RPBE single point on a slab in our DFT code, with a search for lower electronic states, 2 runs (142 to 151 atoms): 143 to 401 s each on 16 vCPUs (AMD EPYC, Intel Xeon).", "rev-vdW-DF2 force constants of an adsorbate by finite differences in our DFT code, 2 runs (151 atoms): 866 to 3,751 s each on 16 vCPUs (AMD EPYC, Intel Xeon)."]}